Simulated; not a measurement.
{"formula": "LiAlTe2", "space_group": "I-42d", "property": "point defect", "of": {"defect": "Li vacancy"}, "method": {"name": "r²SCAN+rVV10 supercell at one k-point, searched from several starting structures in PBEsol, corrected for its size, and set against HSE06's band edges", "program": "VASP 6.6.1, with our DFT code for the band edges and the permittivity, and pydefect 0.10.1 for the correction", "known_error": "This sort of defect wasn't checked systematically, but donors' levels deeper than 0.1 eV were 0.4 eV from measured ones on average, and anion vacancies' 0.6 eV, and localised holes were up to 0.8 eV too deep; formation energies were 0.5 eV off for Schottky and Frenkel pairs, nearly all in halides, and a like calculation of neutral oxygen vacancies was 0.8 eV off."}, "notes": ["Charges from +3 to −1 were calculated, in a supercell of 48 atoms whose images lie 11.6 Å apart. There, at one mean-value k-point, away from Γ, VASP relaxed 15 defect structures with PBEsol, and then, with r²SCAN+rVV10, the best at each charge that the defect held. A relaxation stops, often at its first step in the second functional, once it is predicted to gain under 4 meV more in the first or 8 meV in the second, and that gain is counted. One that runs out of steps may have up to 50 meV left. The size correction (after Kumagai and Oba) uses a static permittivity of 7.4 to 8.0 by axis.", "The remaining notes are on the crystal's structure and ground state.", "The gap in r²SCAN+rVV10 is typically 20 to 30% too narrow, by our tests.", "With spin–orbit coupling a gap in r²SCAN+rVV10 is usually too narrow, so it needn't be nearer the real one than the gap without."], "caution": "Some of these results are doubtful; see the notes after them.", "values": {"host_band_gap_eV": 3.08, "stable_charges": [0, -1], "further_charges_may_be_stable": true, "transition_levels": [{"charges": "0/-1", "above_valence_band_eV": 0.65, "below_conduction_band_eV": 2.44, "kind": "hole localised at the defect"}], "formation_energy_with_fermi_level_at_valence_band_top_eV": {"+2": 1.57, "+1": 1.17, "0": 0.83, "-1": 1.48}, "formation_energy_with_fermi_level_in_mid_gap_eV": -0.06, "growth_for_these_energies": {"favours_the_defect": "most", "chemical_potentials_from_elements_at_0_K_eV": {"Li": -1.99}, "in_equilibrium_with": ["elemental Te", "solid Al₂Te₃ from the Materials Project"]}, "opposite_growth": {"chemical_potentials_from_elements_at_0_K_eV": {"Li": -1.25}, "in_equilibrium_with": ["elemental Al", "solid Li₂Te from the Materials Project"], "adds_to_formation_energy_eV": 0.74}, "unpaired_electrons": {"0": 1, "-1": 0}, "capture_of_a_carrier": {"charge_before": 0, "captures": "electron", "zero_phonon_line_eV": 2.43, "relaxation_energy_eV": 0.27, "mean_phonon_energy_meV": 31, "huang_rhys_factor": 8.6, "classical_barrier_to_nonradiative_capture_eV": 4.44, "emission_peak_if_radiative_eV": 2.17, "emission_width_at_300_K_eV": 0.29}}, "structure": {"cell": {"a": 6.35, "c": 11.766}, "sites": [["Li", "4a", 0, 0, 0], ["Al", "4b", 0, 0, 0.5], ["Te", "8d", 0.2669, 0.25, 0.125]], "relaxed_in": "r²SCAN+rVV10", "starting_structure": "a measured one from the Crystallography Open Database"}, "ground_state": {"method": "r²SCAN+rVV10", "program": "our DFT code", "energy_above_hull_meV_per_atom": 0, "magnetic_order": "none"}, "notes_on_the_results": {"notes": ["Aligned by the mean electrostatic potential, HSE06's valence-band top lies 0.28 eV below r²SCAN+rVV10's, and its conduction-band bottom 0.15 eV above r²SCAN+rVV10's, whose gap is 2.66 eV with the supercell's settings. These values leave out spin–orbit coupling, which narrows the ground state's gap by 0.22 eV. Unless it is said below, a deep level stays put while those edges move, so its depth changes by that edge's shift.", "At the level (0/−1) the hole is localised on a single Te (one with 2 Al and 1 Li neighbours). Its energy is taken from the orbital that it empties, in the distorted cell with that orbital filled, since r²SCAN would spread it out, and moves with the valence-band top from r²SCAN to HSE06. It isn't known whether the defect can turn positive, since no starting structure put a second hole into the first one's distortion.", "At a charge of −1, its 4 nearest Te (at first 2.75 Å away) move about 0.2 Å inwards. At a charge of 0 the defect has the localised hole. 49% of its orbital is on one Te, with 19% on another Te nearby. The first Te's 2 bonds to Al, of 2.61 Å, lengthen by between 0.06 and 0.09 Å, and its bond to Li, of 2.76 Å, lengthens by 0.07 Å. The Te moves 0.24 Å relative to those neighbours.", "At a charge of +1 it or the atoms near it can rearrange, but the best such structure that was found misses being stable by 0.33 eV where it comes nearest: one Te atom nearby moves 1.0 Å towards the site, and then has 2 Al at 2.76 to 2.81 Å and 1 Te at 2.93 Å, while one other Te atom moves 0.6 Å.", "At a charge of 0 the defect can capture an electron from the conduction-band bottom, which frees 2.43 eV. The atoms then move, by 4.0 amu^½ Å in mass-weighted distance, and give 0.27 eV to phonons, so the emission peaks at 2.17 eV. Of that relaxation, 0.07 eV is the correction for the cell's size, mostly for the ions' polarisation beyond it. The motion and its forces are only those within the cell. By the forces that set off that motion, the phonons' mean energy is 31 meV, and so the Huang–Rhys factor is 8.6. That makes the band 0.21 eV wide at half its height in the cold, and 0.29 eV at 300 K. The two states' parabolas cross 4.4 eV up, which is the classical barrier to capture without light. Any error in HSE06's gap passes into these energies. Stiff modes rule the phonons' mean energy, so the Huang–Rhys factor is a lower bound. In our tests in GaN, this method's emission peaks were 0.15 to 0.9 eV too low.", "With the Fermi level at the valence-band top, the formation energy is 2.52 eV at a charge of +3. By these runs that charge is never stable, and in a larger cell the defect may not keep it.", "With the Fermi level less than 1.60 eV below the conduction-band bottom its energy is below zero, so it would form until it had pushed the Fermi level back.", "At a charge of +2, where it isn't stable, the last carriers may be the band's own, which only so small a cell holds near the defect. Only the nearest neighbours are listed, so longer bonds may be left out. HSE06 often makes so wide a gap too narrow, by a few tenths of an eV or, in the widest, by over 2 eV, so levels may lie further from one edge or both than is given, and one just inside the true gap may be missed. The edges' error also passes into the formation energies of charged states, and of those with a shallow or localised carrier."]}, "run_times": {"this_property": ["Our DFT code, r²SCAN single point, 2 runs (8 atoms): 8 s (36 k-points) and 10 s (200 k-points) on 4 vCPUs (AMD EPYC).", "Our DFT code, r²SCAN single point with band energies, 2 runs (8 atoms, 36 k-points): 7 s (bands at 10 k-points) and 14 s (bands at 49 k-points) on 4 vCPUs (AMD EPYC).", "Our DFT code, HSE06 single point with band energies (8 atoms, 75 k-points, bands at 4 k-points): 49 s on 16 vCPUs (AMD EPYC).", "Our DFT code, r²SCAN single point with band energies (8 atoms, 75 k-points, bands at 4 k-points): 7 s on 4 vCPUs (AMD EPYC).", "Our DFT code, r²SCAN DFPT Γ-point phonons, permittivity and Born charges with their ground state (8 atoms, 75 k-points, further k-points of its own for the field's response): 36 s on 16 vCPUs (AMD EPYC).", "pydefect, finite-size charge corrections, 21 runs: 2 to 4 s each on 4 vCPUs (AMD EPYC), summing to 59 s.", "Its runs, timed or not, include those on the perfect crystal, and any on an element, but not those behind its hull of competing phases."]}}